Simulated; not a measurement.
{"formula": "NbNiB", "space_group": "C2/m", "property": "electric field gradients and quadrupole couplings", "method": {"name": "r²SCAN", "program": "our DFT code", "known_error": "In our tests on 74 crystals, 83 quadrupole couplings of various elements lay typically 10% from the measured ones, and within 25% four times in five, though small ones can be far off."}, "notes": ["The gradients are for atoms at rest. Vzz is the tensor's principal value of largest size. A coupling is the size of eQVzz/h, for the isotope's tabulated quadrupole moment Q (Stone, IAEA, INDC(NDS)-0833, 2021).", "The gradient at Ni is less sure than the known error says. In our repeats of gradients over 0.3 × 10²¹ V/m² that passed our other checks, our DFT code's and VASP's sizes differed by over a quarter at 17 of 48 sites of Ni and 12 of 44 of Ir, against 4% of all others."], "caution": "Some of these results are doubtful; see the notes after them.", "values": {"sites": {"Nb": {"Vzz_1e21_V_per_m2": 3.74, "asymmetry": 0.81, "isotope": "93Nb", "quadrupole_coupling_size_MHz": 29.0, "highest_NQR_line_MHz": 4.56}, "Ni": {"Vzz_1e21_V_per_m2": -0.35, "asymmetry": 0.94, "isotope": "61Ni", "quadrupole_coupling_size_MHz": 1.38, "highest_NQR_line_MHz": 0.788}, "B": {"Vzz_1e21_V_per_m2": 0.31, "asymmetry": 0.26, "Vzz_axis": "at 26° to its shortest bond (to B)", "isotope": "11B", "quadrupole_coupling_size_MHz": 0.307, "highest_NQR_line_MHz": 0.155}}}, "structure": {"cell": {"a": 8.519, "b": 3.299, "c": 5.877, "beta": 127.02}, "sites": [["Nb", "4i", 0.0712, 0, 0.3208], ["Ni", "4i", 0.3137, 0, 0.9124], ["B", "4i", 0.3718, 0, 0.3422]], "relaxed_in": "r²SCAN", "starting_structure": "a calculated one from the Alexandria database"}, "ground_state": {"method": "r²SCAN", "program": "our DFT code", "energy_above_hull_meV_per_atom": 26, "magnetic_order": "none"}, "notes_on_the_results": {"notes": ["By Löwdin's projections, B's p orbital along the axis of Vzz holds 0.90 electrons, and the two across it 0.95 each on average. These counts move charge from anions to cations, so they compare only between sites with like neighbours, and to about 0.03 electron. In our tests an imbalance of under 0.2 electron followed the gradient poorly.", "At Nb and Ni, a coarser mesh of k-points may change the gradient by up to a quarter, or by 0.04 × 10²¹ V/m² where it is small.", "Where the asymmetry is near 1, Vzz's sign and axis say little.", "The remaining notes are on the crystal's structure and ground state.", "The crystal lies 26 meV per atom above another structure of this formula, one from our own calculations in space group Pnma."]}, "run_times": {"this_property": ["Our DFT code, r²SCAN single point with electric field gradients, 2 runs (6 atoms): 7 s (3,200 k-points) and 11 s (6,048 k-points) on 16 vCPUs (AMD EPYC).", "Our DFT code, r²SCAN single point (6 atoms, 1,323 k-points): 15 s on 4 vCPUs (AMD EPYC).", "Together these used 5.8 vCPU-minutes."]}}